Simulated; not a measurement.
{"formula": "Sr2PaScBi4", "space_group": "P2/m", "property": "electric field gradients and quadrupole couplings", "method": {"name": "r²SCAN+rVV10", "program": "dft", "known_error": "In our tests on 74 crystals, 83 quadrupole couplings of various elements lay typically 10% from the measured ones, and within 25% four times in five, though small ones can be far off."}, "notes": ["The gradients are for atoms at rest. Vzz is the tensor's principal value of largest size. A coupling is the size of eQVzz/h, for the isotope's tabulated quadrupole moment Q (Stone, IAEA, INDC(NDS)-0833, 2021, and for Bi arXiv:2503.19488). A site's number counts its element's sites in the structure's order. The gradients are calculated with harder PAW data than usual, which can change the gradients at elements other than Bi by about a tenth.", "Spin–orbit coupling is left out, which can move the gradients at and beside Pa and Bi. In our tests it moved some heavy elements' by next to nothing, and Bi's in Bi₂Se₃ by over half.", "The remaining notes are on the crystal's structure and ground state.", "Few compounds of Pa have been made, so a missing competing phase is likelier than usual.", "The ground state's two gaps alone don't show whether spin–orbit coupling has inverted the bands.", "Without spin–orbit coupling, the gap in r²SCAN+rVV10 of a compound of Pb, Bi or Po can be far wider than the real one, as it is in PbTe and Bi₂Te₃.", "With spin–orbit coupling a gap in r²SCAN+rVV10 is usually too narrow, unless the bands are inverted, so it needn't be nearer the real one than the gap without."], "caution": "Some of these results are doubtful; see the notes after them.", "structure": {"cell": {"a": 7.745, "b": 4.55, "c": 8.072, "beta": 108.93}, "sites": [["Sr", "1a", 0, 0, 0], ["Sr", "1e", 0.5, 0.5, 0], ["Pa", "1f", 0, 0.5, 0.5], ["Sc", "1g", 0.5, 0, 0.5], ["Bi", "2m", 0.2443, 0, 0.7206], ["Bi", "2n", 0.2638, 0.5, 0.2835]], "relaxed_in": "r²SCAN+rVV10", "starting_structure": "a calculated one from the Alexandria database"}, "values": {"sites": {"Sr1": {"Vzz_1e21_V_per_m2": 0.93, "asymmetry": 0.91, "isotope": "87Sr", "quadrupole_coupling_size_MHz": 6.89, "highest_NQR_line_MHz": 1.07}, "Sr2": {"Vzz_1e21_V_per_m2": 0.87, "asymmetry": 0.92, "isotope": "87Sr", "quadrupole_coupling_size_MHz": 6.4, "highest_NQR_line_MHz": 0.99}, "Pa": {"Vzz_1e21_V_per_m2": null}, "Sc": {"Vzz_1e21_V_per_m2": -0.067, "asymmetry": 0.65, "isotope": "45Sc", "quadrupole_coupling_size_MHz": 0.358, "highest_NQR_line_MHz": 0.073}, "Bi1": {"Vzz_1e21_V_per_m2": 9.65, "asymmetry": 0.44, "Vzz_axis": "along its bonds to Sc and Sr", "isotope": "209Bi", "quadrupole_coupling_size_MHz": 98.5, "highest_NQR_line_MHz": 16.2}, "Bi2": {"Vzz_1e21_V_per_m2": -13.9, "asymmetry": 0.15, "Vzz_axis": "along its bonds to Pa and Sr", "isotope": "209Bi", "quadrupole_coupling_size_MHz": 141, "highest_NQR_line_MHz": 23.5}}}, "ground_state": {"method": "r²SCAN+rVV10", "program": "dft", "energy_above_hull_meV_per_atom": 19, "magnetic_order": "none"}, "notes_on_the_results": {"notes": ["In 10²¹ V/m², Vzz comes out as +5.88 (asymmetry 0.97) at Pa. That isn't given as a value, since the f shell may be partly filled, and this calculation can't be relied on for which of its orbitals are filled.", "By Löwdin's projections, Bi1's p orbital along the axis of Vzz holds 1.27 electrons, and the two across it 1.24 each on average; Bi2's p orbital along the axis of Vzz holds 1.26 electrons, and the two across it 1.30 each on average. These counts move charge from anions to cations, so they compare only between sites with like neighbours, and to about 0.03 electron. In our tests an imbalance of under 0.2 electron followed the gradient poorly.", "Where the asymmetry is near 1, Vzz's sign and axis say little."]}, "run_times": {"this_property": ["r²SCAN+rVV10 single point with electric field gradients (8 atoms, 144 k-points, 800 eV cutoff): 2.9 min on 4 vCPUs (Intel Xeon).", "r²SCAN+rVV10 single point (8 atoms, 144 k-points): 38 s on 4 vCPUs (Intel Xeon).", "Together these used 14 vCPU-minutes."]}}